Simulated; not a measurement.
{"formula": "AlSb", "space_group": "F-43m", "property": "the electronic and static permittivities, Born charges and optical vibrations at Γ", "method": {"name": "the dielectric response, starting from the crystal as relaxed in r²SCAN0", "program": "our DFT code", "run_in": "r²SCAN0", "by_quantity": ["birefringence: r²SCAN0, of the electrons alone, at long wavelengths; in size", "refractive index: r²SCAN0, of the electrons alone, at long wavelengths"], "in_general": "Perturbation theory gives the electronic permittivity and, except in most magnets, the Born charges. Where it can't take the ground state's functional, another stands in. Harmonic vibrations give the ions' part. Against measurements, r²SCAN's electronic permittivity was typically 5% off (HSE06's 2%), at worst 31% high or 66% low, and the top frequency 3%. Across 120 crystals, r²SCAN's static permittivity was typically 4% off below 20, and 21% above. Our DFT code gives the electrons' response and force constants. A repeat uses VASP. Our own scripts take slopes where runs give only forces or Berry phases, impose symmetry and sum rules, find the modes, and apply Gonze and Lee's formulas.", "caveats": ["Our DFT code calculated the response to a field and the vibrations at Γ by perturbation theory in r²SCAN0, for the relaxed crystal. The field's k-mesh was a little too coarse. So the response is corrected by two thirds of the change that r²SCAN shows from that mesh to a converged one, since HSE06's electronic permittivity changed by about that share in our tests."]}, "structure": {"cell": {"a": 6.146}, "sites": [["Al", "4a", 0, 0, 0], ["Sb", "4c", 0.25, 0.25, 0.25]], "relaxed_in": "r²SCAN0", "starting_structure": "a measured one from the Crystallography Open Database"}, "values": {"electronic_permittivity": 9.19, "static_permittivity": 10.5, "refractive_index": 3.031, "birefringence": 0, "lowest_optical_vibration_at_Γ_in_cm⁻¹": 324, "highest_vibration_at_Γ_without_the_longitudinal_shift_in_cm⁻¹": 324, "highest_vibration_at_Γ_with_the_longitudinal_shift_in_cm⁻¹": 346}, "notes_on_the_results": {"notes": ["Our DFT code calculated the response to a field and the vibrations at Γ by perturbation theory in r²SCAN0, for the relaxed crystal. The field's k-mesh was a little too coarse. So the response is corrected by two thirds of the change that r²SCAN shows from that mesh to a converged one, since HSE06's electronic permittivity changed by about that share in our tests. Uncorrected, its mean is 8.93.", "Electronic permittivity ε∞, with the ions held: 9.18. Well below the gap and above the vibrations, the mean gives a refractive index of 3.031.", "Born charges in e, as means over directions: Al +1.89, Sb −1.89.", "Static permittivity, with the ions free and the cell held: 10.5. The ions' part comes from the vibration at 324 cm⁻¹, whose kinetic energy is 82% Al and 18% Sb.", "Optical vibrations at Γ, without the longitudinal shift, in cm⁻¹: 324* (×3). Those marked * are infrared-active. With the field that a long polar wave brings, the highest frequency in any direction is 346 cm⁻¹."]}, "run_times": {"this_calculation": ["Our DFT code, r²SCAN0 DFPT Γ-point phonons with their ground state (2 atoms, 6×6×6 k-mesh): 24 s on 16 vCPUs (Intel Xeon).", "Our DFT code, r²SCAN0 single point (2 atoms, 4×4×4 k-mesh): 3 s on 16 vCPUs (Intel Xeon).", "Our DFT code, r²SCAN0 DFPT permittivity and Born charges with their ground state, 2 runs (2 atoms): 12 s (4×4×4 k-mesh) and 47 s (7×7×7 k-mesh) on 16 vCPUs (Intel Xeon).", "Our DFT code, r²SCAN DFPT permittivity and Born charges with their ground state, 2 runs (2 atoms): 9 s (7×7×7 k-mesh) and 16 s (6×6×6 k-mesh, 8×8×8 k-mesh for the field's response in a reduced basis) on 4 vCPUs (Intel Xeon).", "Together these used 25 vCPU-minutes."]}}